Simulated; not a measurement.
{"formula": "FeCoAl2", "space_group": "I4/mmm", "property": "magnetic ground state among collinear orders", "method": {"name": "r²SCAN", "program": "dft", "known_error": "On metals of V to Ni other than oxides and halides in our tests, it told rightly whether a magnet has a net moment or is an antiferromagnet in 82 of 96, made strong magnets' net moments 14% too large on average, and gave moments to 13 of 22 that have no magnetic order. Its competing phases and elements may have used one too. Put on one zero, their energies agreed within 0.13 meV per atom in nine of ten, but about one magnetic run in fifty ended in another state."}, "notes": ["The moments are spins alone, and a site's is that within a sphere whose radius is about 0.4 of its atom's shortest bond.", "r²SCAN puts the magnetic metals Cr, Fe and Co too low in energy beside many of their compounds, so one that has been made can seem unstable, most of all where that element is among its competing phases.", "r²SCAN can give a metal moments that are too large, or that the real one lacks, and can choose the wrong order."], "caution": "Some of these results are doubtful; see the notes after them.", "values": {"magnetic_order": "antiferromagnetic", "kind_of_order_is_decided_in_this_method": true, "net_moment_μB_per_formula_unit": 0.0, "site_moments_μB": {"Fe": [1.96, -1.96], "Co": [0.7, -0.7]}, "list_of_orders": [{"order": "spins opposed in half of the Fe–Fe pairs at 4.02 Å (0.9 μB on Fe and no moment on Co)", "energy_meV_per_magnetic_atom": -0.3}, {"order": "Co opposed to Fe (spins opposed in all of the Co–Fe pairs at 2.84 Å and none of the Fe–Fe pairs at 4.02 Å) (0.8 μB on Fe and 0.5 μB on Co)", "energy_meV_per_magnetic_atom": 0}, {"order": "spins opposed in 5/6 of the Co–Fe pairs at 2.84 Å and 1/3 of the Fe–Fe pairs at 4.02 Å (0.7 μB on Fe and 0.4 μB on Co)", "energy_meV_per_magnetic_atom": 5.6}]}, "structure": {"cell": {"a": 3.921, "c": 6.2}, "sites": [["Fe", "2a", 0, 0, 0], ["Co", "2b", 0, 0, 0.5], ["Al", "4d", 0, 0.5, 0.25]], "relaxed_in": "r²SCAN", "starting_structure": "a calculated one from the Open Quantum Materials Database"}, "ground_state": {"method": "r²SCAN", "program": "dft", "energy_above_hull_meV_per_atom": 25}, "notes_on_the_results": {"notes": ["By their coarse meshes of k-points, the list's energies can be several meV off.", "The crystal's relaxation began in space group Fm-3m with 4 atoms in the primitive cell, and didn't keep that symmetry.", "Another structure of this formula, one built by analogy with a form of CoNiAl₂, in space group P4/mmm, lies 10 meV per atom below the crystal.", "Spins are opposed in all of the Co–Fe pairs at 2.77 Å and in none at 3.10 Å. The spins form alternating (100) layers, 2.0 Å apart. In the usual cubic axes of the undistorted crystal, they are (110) layers.", "This is the lowest state found from 14 collinear starts. The list's distances and energies, per Fe or Co atom, are from rougher runs with fewer k-points, on the structure relaxed from parallel spins. The order that ends lowest has 2/3 of Co–Fe at 2.84 Å and 2/3 of Fe–Fe at 4.02 Å opposed. With the two compared states relaxed and with the full k-points, this state lies 70 meV per Fe or Co atom below the state that parallel spins led to. The order that is lowest in the list ends 67 meV per Fe or Co atom above this one. Some spins of a parallel start turned over by themselves, so there is no relaxed parallel state to compare with. The list leaves out the state without moments, which lies at +10.1.", "This order ends lower than any in the list, after a relaxation that strains the crystal by up to 8.7%."]}}